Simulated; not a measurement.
{"property": "formation energy and charge levels of a defect in a 2D semiconductor or insulator", "host": "monolayer BiOCl (matlockite type)", "formula": "BiOCl", "defect": "an adatom of F", "symbol": "F_ad", "series": ["Adatoms on monolayer BiOCl, with what is put in changing", "Monolayers with F as an adatom, with the host changing"], "method": "Plane-wave PAW DFT in our DFT code, on a free-standing monolayer that repeats only in its plane, with no symmetry and no vibrations. r²SCAN+rVV10 made 91 rough relaxations in a cell of 54 sites at one k-point, from different sites, remade bonds, random moves and net spins, and from the lowest neutral shapes among 120 relaxations in a learned potential. The search had no starts from the learned potential PET-MAD. In 3,051 other cases its starts gave a neutral form over 0.1 eV (4% of a typical gap) below the other first starts' in 1.0%, and such a form of another defect in 2.4%. That test covered only neutral states. r²SCAN+rVV10 relaxed the lowest few at each charge in the main cell of 150 sites at Γ, and HSE06, which has no dispersion here, relaxed the lowest few of those, and each charge's shape at the next. r²SCAN+rVV10 also tried HSE06's lowest. rev-vdW-DF2 relaxed only r²SCAN+rVV10's lowest, or failing that HSE06's. Each of these three functionals has its own lattice, which is held. Forces were brought under 0.025 eV/Å. The charges from −2 to +2 were tried. The screened hybrid is a single point on HSE06's structure. It is r²SCAN with a share of exact exchange that follows the sheet's calculated screening, from 16% at short range to 100% at long range. Spin–orbit coupling is only in the values that name it, which are single points with any moment along the normal. Each listed charge's lowest state in the main cell was tested by our DFT code's search for lower electronic states. A charged cell is corrected to a lone defect by our own form of the dielectric-slab correction (after Komsa and others, Phys. Rev. X 4, 031044), with r²SCAN+rVV10's static polarisabilities and the far atoms' potentials.", "lab_check_and_known_error": "This kind missed its lab check for levels, sites and ionisation energies, and passed it for the type of doping. The levels were measured by tunnelling in Mo and W dichalcogenides on substrates, while these sheets are free, and are themselves uncertain by 0.1 to 0.35 eV. With spin–orbit shifts added, HSE06's one-electron levels missed 21 measured depths by 0.30 eV on average (14% of the gap, against a mark of 10%), mostly by being shallower, and ordered 87% of clearly different pairs rightly. Its charge transition levels missed 12 by 0.29 eV (15%), the screened hybrid's by 0.27 (14%), and both ordered only 55% rightly. HSE06 had the measured type of doping in 24 of 26 cases, and the site, shape or spin in 10 of 14, some of them measured on thicker crystals, and two hosts' ionisation energies missed by 3% on average. Before doubtful measurements were set aside those were 25 of 29, 10 of 15 and, for three hosts, 6%. No formation energy was checked against a measurement. In r²SCAN+rVV10, and mostly in Mo and W dichalcogenides, a cell about twice as large moved formation energies and levels by 0.02 eV on average (under 1% of the mean energy or gap), though a shallow carrier's can move by 0.2. In that functional VASP repeated 49 formation energies to 0.02 eV on average (0.7% of their mean size), and 99 levels to under 0.01 eV (0.3% of the gap). In 59 cases from across this kind, a search with three times the starts found an HSE06 state that was over 0.1 eV lower (4% of a typical gap) at 10 of 195 charges, by up to 0.85 eV, though at none in a Mo or W dichalcogenide.", "definitions": "A defect counts as named while its guests stay near their sites and no other atom leaves its own by most of a bond. Other defects of the same atoms, such as swaps, weren't searched in full. Charge transition levels are thermodynamic, between the lowest shapes and spins found at each charge, and include the weakly screened energy of charging a sheet in vacuum. Of the band gaps, only the screened hybrid's and G₀W₀'s have that energy too, so a level just beyond another method's edge (a negative depth) can be inside a free sheet's gap. The screened hybrid's depths can be a few tenths of an eV too large, as its gap is mostly wider than G₀W₀'s and lacks spin–orbit coupling. A substrate or a dielectric would narrow the gap, and make donors and acceptors shallower. A carrier spreads over the cell if its mean weight on the outer half of the atoms is over 60% of that on all. A charge that is only such a carrier isn't counted, and a method that doesn't hold a charge has no value for its levels. A defect that is positive at mid-gap acts as a donor, and one that is negative as an acceptor, while a neutral one may still be a deep trap. There two charges are given where a level lies within 0.1 eV, and a neutral defect's spread carrier counts as given up. The screening length is 2π times the in-plane polarisability. One-electron levels are Kohn–Sham eigenvalues above that method's valence band, aligned by the far atoms with no charge correction. They're among the ten bands on either side of the last filled one, less those that spread over the cell. Without spin or spin–orbit coupling each holds two electrons. HSE06's solid reservoirs have r²SCAN+rVV10's cells, which are scaled to its own minimum unless they hold layers, chains or molecules. In a limit that is rich in one of the host's elements, the monolayer sets the other's, and no further compound is considered. A method in which the monolayer is unstable against its elements has no such limits. Heights count from the bent sheet, and nearest atoms are in Å from the defect's middle, with z along the normal. Moments are Hirshfeld's. A small v is a vacancy.", "notes": ["In HSE06 and r²SCAN+rVV10 neutral F_ad is metastable, since the same atoms are lower as another defect, which is described at the end. No barrier between them was calculated, and no other neutral value is of that form.", "F_ad(+2) is counted, in r²SCAN+rVV10 and the runs that start from it, with another shape. There: One Bi lies 1.42 Å outwards and 0.06 Å sideways from a site of Bi, with 1 F at 1.98 Å and 4 Cl at 2.72, 2.74, 2.78 and 2.82 Å. From it, that site's other neighbours are 4 O at 2.74, 2.98 and 3.42 (×2) Å. One F lies 2.02 Å beyond the sheet's outer plane of atoms, in line with a site of Bi along the normal, with 1 Bi at 1.98 Å. Of the host's atoms, these have drawn together: O–O from 2.72 to 1.32 Å. Of the host's atoms, these have drawn apart: Bi–O from 2.30 to 2.79 Å, Bi–O from 2.30 to 2.93 Å, Bi–O from 2.30 to 3.13 Å and Bi–O from 2.30 to 3.36 Å.", "The charge +3 wasn't tried, and may be stable too."], "host_values": {"lattice_constants_Å": {"HSE06": [3.855], "r²SCAN+rVV10": [3.851], "rev-vdW-DF2": [3.877]}, "bonds_in_HSE06_Å": {"Bi–O": [2.3], "Bi–Cl": [3.06]}, "band_gap_eV": {"HSE06": 3.77, "screened hybrid": 4.93, "r²SCAN+rVV10": 3.2, "rev-vdW-DF2": 2.75, "r²SCAN+rVV10 with spin–orbit coupling": 2.85, "G₀W₀ from r²SCAN, on HSE06's structure": 4.82}, "valence_band_from_the_vacuum_eV": {"HSE06": -8.18, "screened hybrid": -8.81, "r²SCAN+rVV10": -7.71, "rev-vdW-DF2": -7.66, "r²SCAN+rVV10 with spin–orbit coupling": -7.74}, "static_screening_length_in_r²SCAN+rVV10_Å": 226.0, "carriers_trapped_by_the_perfect_sheet": {"about": "In the same cells and methods, the sheet with no defect was searched for a pair of holes or of electrons that traps itself, from joined atoms and broken bonds, and in HSE06 for a single carrier, from a few distortions. A positive depth means that they are lower trapped than in the band, and a negative one that the state is metastable. No barrier to trapping was calculated, and none of this was checked against a measurement.", "states": [{"carriers": "two electrons", "structure_in_HSE06": "Of the host's atoms, these have drawn together: Bi–Bi from 3.86 to 3.00 Å. Of the host's atoms, these have drawn apart: Bi–O from 2.30 to 2.90 Å and Bi–O from 2.30 to 2.91 Å.", "transition": "(0/-2)", "below_the_conduction_band_eV": {"HSE06": -0.48, "screened hybrid": 0.02, "r²SCAN+rVV10": -0.71}}, {"carriers": "a hole", "structure_in_HSE06": "No bond is made or broken. The largest moment is 0.16 μB, on Bi.", "transition": "(+1/0)", "above_the_valence_band_eV": {"HSE06": -0.05, "screened hybrid": 0.51}}, {"carriers": "two holes", "structure_in_HSE06": "One O lies 1.30 Å sideways from a site of O, with 1 O at 1.45 Å and 2 Bi at 2.29 Å. From it, that site's other neighbours are 3 O at 3.00 (×2) and 3.87 Å and 2 Bi at 3.45 Å.", "transition": "(+2/0)", "above_the_valence_band_eV": {"HSE06": 0.07, "screened hybrid": 0.5, "r²SCAN+rVV10": -0.53}}]}, "formation_energy_eV_per_formula_unit": {"HSE06": -3.67, "r²SCAN+rVV10": -4.31, "rev-vdW-DF2": -4.11}}, "formation_energy_when_neutral_eV": {"caution": "Some of these results are doubtful; see the notes after them.", "from F₂ gas": {"HSE06": 0.21, "r²SCAN+rVV10": -0.19, "rev-vdW-DF2": -0.19}, "notes_on_the_results": {"caution": ["At the charge 0 the same atoms were 0.7 eV lower as another defect, in HSE06, which isn't counted."]}}, "energy_released_as_the_free_neutral_atom_joins_the_sheet_eV": {"HSE06": 0.57, "r²SCAN+rVV10": 1.05, "rev-vdW-DF2": 1.37}, "charge_with_the_Fermi_level_at_mid_gap": {"HSE06": "-1", "screened hybrid": "-1", "r²SCAN+rVV10": "-1", "rev-vdW-DF2": "-1"}, "charges_stable_within_the_gap": {"HSE06": [2, -1], "screened hybrid": [2, 1, -1]}, "charge_transition_levels": [{"transition": "(+2/+1)", "caution": "Some of these results are doubtful; see the notes after them.", "from_the_vacuum_eV": {"HSE06": -7.48, "screened hybrid": -8.01, "r²SCAN+rVV10": -8.19, "rev-vdW-DF2": -7.98, "r²SCAN+rVV10 with spin–orbit coupling": -7.95}, "above_the_valence_band_eV": {"HSE06": 0.7, "screened hybrid": 0.8, "r²SCAN+rVV10": -0.48, "rev-vdW-DF2": -0.32, "r²SCAN+rVV10 with spin–orbit coupling": -0.22}, "below_the_conduction_band_eV": {"HSE06": 3.07, "screened hybrid": 4.13, "r²SCAN+rVV10": 3.67, "rev-vdW-DF2": 3.07, "r²SCAN+rVV10 with spin–orbit coupling": 3.06}, "notes_on_the_results": {"caution": ["At the charge +2, r²SCAN+rVV10 has another shape or spin than HSE06, and rev-vdW-DF2 starts from that. At the charge +2 the carrier is lower when spread over the cell in r²SCAN+rVV10, where a higher state that holds it is counted. At the charge +1 the same atoms were 0.8 eV lower as another defect, in r²SCAN+rVV10, which isn't counted."]}}, {"transition": "(+1/0)", "caution": "Some of these results are doubtful; see the notes after them.", "from_the_vacuum_eV": {"HSE06": -7.24, "screened hybrid": -7.35, "r²SCAN+rVV10": -7.34, "rev-vdW-DF2": -7.47, "r²SCAN+rVV10 with spin–orbit coupling": -7.33}, "above_the_valence_band_eV": {"HSE06": 0.94, "screened hybrid": 1.45, "r²SCAN+rVV10": 0.37, "rev-vdW-DF2": 0.19, "r²SCAN+rVV10 with spin–orbit coupling": 0.41}, "below_the_conduction_band_eV": {"HSE06": 2.83, "screened hybrid": 3.48, "r²SCAN+rVV10": 2.82, "rev-vdW-DF2": 2.56, "r²SCAN+rVV10 with spin–orbit coupling": 2.44}, "notes_on_the_results": {"caution": ["At the charge +1 the same atoms were 0.8 eV lower as another defect, in r²SCAN+rVV10, which isn't counted. At the charge 0 the same atoms were 0.7 eV lower as another defect, in HSE06, which isn't counted. In HSE06 the charge 0 is never the lowest (negative U)."]}}, {"transition": "(0/-1)", "caution": "Some of these results are doubtful; see the notes after them.", "from_the_vacuum_eV": {"HSE06": -7.71, "screened hybrid": -7.73, "r²SCAN+rVV10": -7.38, "rev-vdW-DF2": -7.35, "r²SCAN+rVV10 with spin–orbit coupling": -7.52}, "above_the_valence_band_eV": {"HSE06": 0.46, "screened hybrid": 1.08, "r²SCAN+rVV10": 0.33, "rev-vdW-DF2": 0.31, "r²SCAN+rVV10 with spin–orbit coupling": 0.22}, "below_the_conduction_band_eV": {"HSE06": 3.31, "screened hybrid": 3.85, "r²SCAN+rVV10": 2.87, "rev-vdW-DF2": 2.44, "r²SCAN+rVV10 with spin–orbit coupling": 2.63}, "notes_on_the_results": {"caution": ["At the charge 0 the same atoms were 0.7 eV lower as another defect, in HSE06, which isn't counted. In HSE06 the charge 0 is never the lowest (negative U)."]}}, {"transition": "(-1/-2)", "caution": "Some of these results are doubtful; see the notes after them.", "from_the_vacuum_eV": {"HSE06": -3.77, "screened hybrid": -3.73, "r²SCAN+rVV10": -3.58, "r²SCAN+rVV10 with spin–orbit coupling": -4.08}, "above_the_valence_band_eV": {"HSE06": 4.41, "screened hybrid": 5.07, "r²SCAN+rVV10": 4.13, "r²SCAN+rVV10 with spin–orbit coupling": 3.66}, "below_the_conduction_band_eV": {"HSE06": -0.64, "screened hybrid": -0.14, "r²SCAN+rVV10": -0.94, "r²SCAN+rVV10 with spin–orbit coupling": -0.81}, "notes_on_the_results": {"caution": ["In HSE06 and the screened hybrid the perfect sheet's own level for trapped electrons is deeper than this one or within 0.2 eV of it, so in this step the defect holds them little better, if at all. At the charge -2 the carrier is lower when spread over the cell in HSE06 and r²SCAN+rVV10, where a higher state that holds it is counted."]}}, {"transition": "(+1/-1)", "caution": "Some of these results are doubtful; see the notes after them.", "from_the_vacuum_eV": {"HSE06": -7.48, "screened hybrid": -7.54, "r²SCAN+rVV10": -7.36, "rev-vdW-DF2": -7.41, "r²SCAN+rVV10 with spin–orbit coupling": -7.43}, "above_the_valence_band_eV": {"HSE06": 0.7, "screened hybrid": 1.27, "r²SCAN+rVV10": 0.35, "rev-vdW-DF2": 0.25, "r²SCAN+rVV10 with spin–orbit coupling": 0.31}, "below_the_conduction_band_eV": {"HSE06": 3.07, "screened hybrid": 3.67, "r²SCAN+rVV10": 2.85, "rev-vdW-DF2": 2.5, "r²SCAN+rVV10 with spin–orbit coupling": 2.54}, "notes_on_the_results": {"caution": ["At the charge +1 the same atoms were 0.8 eV lower as another defect, in r²SCAN+rVV10, which isn't counted."]}}], "agreement_of_the_methods": "HSE06, r²SCAN+rVV10 and rev-vdW-DF2 disagree on the sign of the formation energy from the elements, and span 0.40 eV, or 190% of the largest. HSE06, screened hybrid, r²SCAN+rVV10 and rev-vdW-DF2 agree on its charge at mid-gap. From the vacuum, the 4 functionals' (+2/+1) levels span 0.71 eV, or 19% of HSE06's gap. From the vacuum, the 4 functionals' (+1/0) levels span 0.23 eV, or 6% of HSE06's gap. From the vacuum, the 4 functionals' (0/-1) levels span 0.38 eV, or 10% of HSE06's gap. From the vacuum, the 3 functionals' (-1/-2) levels span 0.19 eV, or 5% of HSE06's gap. From the vacuum, the 4 functionals' (+1/-1) levels span 0.18 eV, or 5% of HSE06's gap.", "states": [{"charge": 2, "method": "HSE06", "net_spin_μB": 1, "structure": "One Bi lies 1.88 Å outwards and 0.15 Å sideways from a site of Bi, with 1 F at 1.98 Å and 4 Cl at 2.63, 2.73, 2.80 and 2.94 Å. From it, that site's other neighbours are 4 O at 2.81, 3.32, 3.92 and 3.94 Å. One F lies 2.46 Å beyond the sheet's outer plane of atoms, in line with a site of Bi along the normal, with 1 Bi at 1.98 Å. Of the host's atoms, these have drawn together: O–O from 2.73 to 1.30 Å. Of the host's atoms, these have drawn apart: Bi–O from 2.30 to 2.86 Å, Bi–O from 2.30 to 3.01 Å (×2), Bi–O from 2.30 to 3.14 Å and Bi–O from 2.30 to 3.36 Å.", "largest_moments_μB": ["O 0.51", "O 0.43"], "Bader_charges_e": ["Bi +1.94", "F -0.67"], "one_electron_levels_in_the_gap_eV": {"HSE06": ["0.20: up, filled, 50% on O, 32% on Cl, 16% on Bi", "0.46: down, filled, 64% on O, 21% on Cl, 12% on Bi", "3.05: down, empty, 84% on O, 10% on Bi, 6% on Cl"], "r²SCAN+rVV10 with spin–orbit coupling": ["0.11: filled", "0.36: filled", "1.40: empty"]}, "charge_correction_eV": 2.05, "nearest_atoms": ["Bi -0.06 -0.06 3.13", "F 0.06 -0.02 5.11", "O -0.27 -1.21 0.58", "O -1.40 -0.72 0.17", "O -0.02 2.16 -0.13", "O 2.11 0.07 -0.12", "Cl -1.95 -1.88 3.16", "Cl 1.95 -1.88 2.86", "Cl -1.95 1.98 2.76", "Cl 1.96 2.04 2.70", "Bi 1.86 1.93 -1.23", "Bi 0.04 3.90 1.20", "Bi 2.13 -1.74 -1.37", "Bi 3.85 0.12 1.21", "Cl 0.03 0.08 -2.61", "Bi -1.81 2.23 -1.39", "Bi 0.02 -3.96 1.32", "Bi -4.05 0.12 1.33", "Bi -2.18 -2.07 -1.59", "O -3.79 1.91 0.02", "O 1.85 -3.73 0.03", "O -1.89 -3.73 -0.09", "O 1.96 3.95 0.01", "O 3.89 2.04 0.02", "O -3.86 -1.86 -0.13", "O 3.89 -1.89 -0.04", "O -1.96 3.97 -0.06"]}, {"charge": 1, "method": "HSE06", "net_spin_μB": 0, "structure": "One F lies 0.01 Å beyond the sheet's outer plane of atoms, in line with a site of Bi along the normal, with 1 Bi at 1.95 Å. Of the host's atoms, these have drawn apart: Bi–Cl from 3.06 to 3.56 Å (×4).", "Bader_charges_e": ["F -0.62"], "one_electron_levels_in_the_gap_eV": {"HSE06": ["2.38: empty, 49% on O, 32% on Bi, 12% on F, 6% on Cl"], "r²SCAN+rVV10 with spin–orbit coupling": ["1.18 (×2): empty"]}, "charge_correction_eV": 0.53, "nearest_atoms": ["F 0.00 0.00 2.66", "Bi 0.00 0.00 0.71", "Cl 2.10 2.10 2.65", "Cl -2.11 2.10 2.65", "Cl 2.10 -2.11 2.65", "Cl -2.11 -2.11 2.66", "O 0.00 1.94 0.03", "O 1.94 0.00 0.03", "O 0.00 -1.94 0.03", "O -1.94 0.00 0.03", "Bi 0.00 3.90 1.32", "Bi 0.00 -3.90 1.32", "Bi 3.90 0.00 1.32", "Bi -3.90 0.00 1.32"], "next_states_found": [{"higher_by_eV": {"HSE06": 0.26}, "net_spin_μB": 0, "structure": "One Bi lies 1.36 Å outwards and 0.12 Å sideways from a site of Bi, with 1 F at 1.99 Å and 4 Cl at 2.68, 2.75 (×2) and 2.86 Å. From it, that site's other neighbours are 3 O at 3.11, 3.40 and 3.53 Å. One O lies 0.15 Å along the normal and 1.36 Å sideways from a site of O, with 1 O at 1.44 Å and 1 Bi at 2.19 Å. From it, that site's other neighbours are 3 O at 2.96, 3.28 and 3.98 Å and 2 Bi at 3.45 and 3.61 Å. One F lies 1.95 Å beyond the sheet's outer plane of atoms, in line with a site of Bi along the normal, with 1 Bi at 1.99 Å. Those two sites are 2.30 Å apart. Of the host's atoms, these have drawn together: Bi–Cl from 3.06 to 2.71 Å."}]}, {"charge": 0, "method": "HSE06", "net_spin_μB": 1, "structure": "One F lies 0.60 Å beyond the sheet's outer plane of atoms, in line with a site of Bi along the normal, with 1 Bi at 2.07 Å.", "largest_moments_μB": ["F 0.28", "Bi 0.18", "O 0.12", "O 0.12", "O 0.12", "O 0.12"], "Bader_charges_e": ["F -0.59"], "one_electron_levels_in_the_gap_eV": {"HSE06": ["0.10: up, filled, 40% on O, 30% on Cl, 25% on Bi, 6% on F", "1.46: down, empty, 43% on O, 26% on Bi, 24% on F, 6% on Cl"], "r²SCAN+rVV10 with spin–orbit coupling": ["0.07: filled", "0.60: empty"]}, "nearest_atoms": ["F 0.00 0.00 3.30", "Bi 0.00 0.01 1.23", "Cl 2.06 -2.06 2.66", "Cl -2.07 -2.06 2.66", "Cl 2.06 2.07 2.66", "Cl -2.06 2.07 2.66", "O 0.00 -1.93 0.09", "O 1.93 0.01 0.09", "O -1.94 0.01 0.09", "O 0.00 1.94 0.09", "Bi 0.00 -3.89 1.32", "Bi 3.89 0.01 1.32", "Bi -3.89 0.01 1.32", "Bi -0.01 3.90 1.32"], "next_states_found": [{"higher_by_eV": {"HSE06": 0.26}, "net_spin_μB": 1, "structure": "One F lies 1.57 Å beyond the sheet's outer plane of atoms, in line with a site of Bi along the normal, with 1 Bi at 2.01 Å. Of the host's atoms, these have drawn apart: Bi–O from 2.30 to 3.05 Å (×4)."}]}, {"charge": -1, "method": "HSE06", "net_spin_μB": 0, "structure": "One F lies 1.51 Å beyond the sheet's outer plane of atoms, in line with a site of Bi along the normal, with 1 Bi at 2.02 Å. Of the host's atoms, these have drawn apart: Bi–O from 2.30 to 2.98 Å (×2) and Bi–O from 2.30 to 2.99 Å (×2).", "Bader_charges_e": ["F -0.72"], "one_electron_levels_in_the_gap_eV": {"HSE06": [], "r²SCAN+rVV10 with spin–orbit coupling": []}, "charge_correction_eV": 0.6, "nearest_atoms": ["F 0.00 0.00 4.24", "Bi 0.00 0.00 2.22", "Cl 1.93 1.93 2.74", "Cl -1.93 1.93 2.74", "Cl 1.93 -1.93 2.74", "Cl -1.93 -1.93 2.74", "O 0.00 2.04 0.04", "O 2.04 0.00 0.04", "O -2.04 0.00 0.04", "O 0.00 -2.04 0.04"]}, {"charge": -2, "method": "HSE06", "net_spin_μB": 1, "structure": "One F lies 1.78 Å beyond the sheet's outer plane of atoms, in line with a site of Bi along the normal, with 1 Bi at 2.04 Å. Of the host's atoms, these have drawn apart: Bi–O from 2.30 to 3.23 Å (×4).", "largest_moments_μB": ["Bi 0.65", "Cl 0.07", "Cl 0.07"], "Bader_charges_e": ["F -0.73"], "one_electron_levels_in_the_gap_eV": {"HSE06": ["3.02: up, filled, 60% on Bi, 26% on Cl, 9% on O, 5% on F"], "r²SCAN+rVV10 with spin–orbit coupling": ["2.68: filled"]}, "charge_correction_eV": 2.37, "nearest_atoms": ["F 0.00 0.00 4.55", "Bi 0.01 0.01 2.52", "Cl -1.95 1.98 2.82", "Cl 1.97 -1.97 2.82", "Cl -2.26 -2.29 2.93", "Cl 2.29 2.30 2.93"]}], "lowest_neutral_shapes_of_the_search": [{"method": "r²SCAN+rVV10, roughly, in the small cell", "above_the_lowest_eV": 0.0, "net_spin_μB": 1, "structure": "One F lies 0.68 Å beyond the sheet's outer plane of atoms, in line with a site of Bi along the normal, with 1 Bi at 2.08 Å."}, {"method": "r²SCAN+rVV10, roughly, in the small cell", "above_the_lowest_eV": 0.12, "net_spin_μB": 1, "structure": "One F lies 0.87 Å beyond the sheet's outer plane of atoms, leaning from its nearest atom, with 1 Bi at 2.41 Å."}, {"method": "r²SCAN+rVV10, roughly, in the small cell", "above_the_lowest_eV": 0.22, "net_spin_μB": 1, "structure": "One F lies 1.22 Å beyond the sheet's outer plane of atoms, in line with a site of Bi along the normal, with 1 Bi at 2.04 Å."}], "the_same_neutral_atoms_as_another_defect": {"lower_by_eV": {"HSE06": 0.71, "r²SCAN+rVV10": 0.52}, "method": "HSE06", "net_spin_μB": 1, "structure": "One Cl lies 1.27 Å beyond the sheet's outer plane of atoms, in line with a site of O along the normal, with 1 Cl at 2.56 Å and 2 Bi at 3.31 and 3.34 Å. One F lies 0.59 Å inwards and 0.60 Å sideways from a site of Cl, with 2 Bi at 2.36 and 2.39 Å. From it, that site's other neighbours are 4 O at 2.57, 2.86, 2.88 and 3.25 Å and 2 Bi at 3.30 and 3.32 Å."}, "run_times": ["r²SCAN+rVV10 single point in our DFT code (54 atoms): 20 s on 4 vCPUs (AMD EPYC).", "r²SCAN+rVV10 rough relaxations of the search, up to eight in turn, in our DFT code, 16 runs (55 atoms): 109 to 5,500 s each on 4 vCPUs (AMD EPYC 9755).", "relaxations with a learned potential, and not DFT (55 atoms): 8 s on one shared H100.", "r²SCAN+rVV10 single point in our DFT code, 7 runs (150 to 151 atoms): 66 to 315 s each on 16 vCPUs (AMD EPYC, AMD EPYC 9755, Intel Xeon 6975P-C).", "r²SCAN+rVV10 relaxation in our DFT code, 19 runs (151 atoms): 229 to 1,943 s each on 16 vCPUs (AMD EPYC 9755, Intel Xeon 6975P-C).", "HSE06 single point in our DFT code (150 atoms): 15 s on one H200.", "HSE06 relaxation in our DFT code, 20 runs (151 atoms): 18 to 49 s each on one H100.", "r²SCAN+rVV10 search for a lower electronic state in our DFT code, 7 runs (151 atoms): 310 to 655 s each on 16 vCPUs (AMD EPYC 9755, Intel Xeon 6975P-C).", "HSE06 search for a lower electronic state in our DFT code, 6 runs (151 atoms): 46 to 59 s each on one H100.", "screened hybrid single point in our DFT code (150 atoms): 45 s on one H200.", "screened hybrid single point with a search for a lower electronic state in our DFT code, 5 runs (151 atoms): 54 to 156 s each on one H100.", "rev-vdW-DF2 single point in our DFT code (150 atoms): 45 s on 16 vCPUs (AMD EPYC).", "rev-vdW-DF2 relaxation with a search for a lower electronic state in our DFT code, 5 runs (151 atoms): 180 to 774 s each on 16 vCPUs (AMD EPYC 9755, Intel Xeon 6975P-C).", "r²SCAN+rVV10 spin–orbit single point in our DFT code (150 atoms): 15 s on one H200.", "r²SCAN+rVV10 spin–orbit single point with a search for a lower electronic state in our DFT code, 5 runs (151 atoms): 16 to 45 s each on one H100."]}